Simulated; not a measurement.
{"material": "amorphous SiO₂/largely crystalline HfO₂ with an oxide layer of 75% Li and 25% Th", "family": "dipole layers between amorphous silica and largely crystalline hafnia", "design": {"dopant": "Th", "codopant": "Li", "share": 75}, "added_cations_1e14_per_cm2": {"Li": 5.44, "Th": 1.81}, "method": "Learned potentials made this structure. NEP89 quenched the two films, and PET-MAD relaxed them, and then, with every mass set to 25 u, melted the middle of the stack at 5000 K, held it at 3200 K for 4.5 ps, cooled it to 1400 K in 9 ps and then to 100 K, and relaxed it. r²SCAN at 500 eV (PAW, Γ point, dipole correction) then relaxed it for up to 12 steps, towards 0.12 eV/Å. Atoms tagged 0 stayed where the potentials put them, and those tagged 2 moved as one body. The undoped stacks' and crystalline oxides' values were calculated beforehand in the DFT code, with the same PAW files. A threshold shift is the vacuum step of a blank, which is the same stack with a layer of HfO₂, less this stack's.", "check_against_measurements": "This method missed its check: for six elements, differences between mean shifts were 0.32 V off, where 0.25 was allowed and predicting no change gives 0.44. That supports a large change's direction, and not its size. The other quantities are unchecked. No measured shift was compared for Li. No measured shift was compared for Th.", "limits": "There is no silicon channel, gate metal or fixed charge, and the layer was put at the interface by hand. The potentials have no explicit long-range electrostatics. PET-MAD's energies favour large dipoles more than r²SCAN's do, so it probably exaggerates differences between layers. The slab's free faces can set its gap. The melt's height is fixed by an assumed volume for each oxide, which the added thickness mostly repeats.", "note": "This is one small glass. Its step scatters from glass to glass by 0.6 to 1.2 V, depending on the layer, so only the mean of many is a prediction. A state's shares are as the DFT code divides it among the atoms, and another division would give other shares.", "zero_of_the_shifts": "The blank only adds HfO₂ to HfO₂, which should shift nothing, yet its vacuum step lies 0.26 ± 0.05 V from that of the stack with no layer, for an unknown cause. So the zero of these shifts is unsure by about that much, and those from the blank were mostly more negative than the measured ones.", "threshold_shift_of_all_cells_V": {"mean": -0.895, "standard_error": 0.072, "cells": 128, "mean_from_the_stack_with_no_layer": -0.631}, "r2SCAN": {"vacuum_step_hafnia_less_silica_eV": -1.658, "slab_gap_eV": 3.637, "highest_filled_state_shares": {"O": 0.93, "Si": 0.04, "Hf": 0.0, "Th": 0.0, "Li": 0.03}, "lowest_empty_state_shares": {"O": 0.39, "Si": 0.0, "Hf": 0.6, "Th": 0.0, "Li": 0.0}, "threshold_shift_V": -0.132, "largest_force_left_eV_per_angstrom": 0.106, "dopants": {"Li": {"effective_coordination_number": 2.72, "oxygen_bond_angstrom": 1.892, "share_of_its_oxygens_on_Si": 1.0, "share_of_its_oxygens_on_Hf": 0.08}, "Th": {"effective_coordination_number": 6.21, "oxygen_bond_angstrom": 2.372, "share_of_its_oxygens_on_Si": 0.43, "share_of_its_oxygens_on_Hf": 0.79}}, "Si_O_Si_bridges": 39, "oxygens_on_one_Si": 19, "O_O_bonds": 0}, "structure_from_the_learned_potentials": {"cell_angstrom": [10.5, 10.5, 28.0], "elements": "O O Si O Si O Si O O O O Si O Si O O Si O O O O O O Si O O O O Si O O O Si Si Si O O Si O O Si O Si O O Si Si O O Si O Si Si O Si Si O O O O O O O O O O O Si O O Si Si Hf O O Hf O Hf Hf O O O O O O Hf O Hf O O O O O Hf Hf O Hf Hf O O Hf Hf O O Hf Hf Hf O O Hf O Hf O O O O O O Hf Hf O O O Hf O Hf O O O O O O O O O O O O Hf O O O Hf Hf Th Li O Li Li O O Li O Th O Li O O Li", "tags": "111000110001001010101111110011110111101001001100010100001011100110110101222222112212222211212222122111211211212111222212121211211121111121121121111111111111111", "positions_angstrom": [[8.974, 0.284, 10.203], [7.42, 3.047, 10.529], [8.5, 7.97, 11.443], [10.055, 2.446, 9.061], [4.059, 4.326, 6.111], [10.076, 6.903, 7.903], [7.19, 2.49, 12.028], [10.208, 7.044, 14.403], [9.13, 8.247, 6.024], [6.52, 6.773, 7.866], [8.006, 0.011, 5.956], [4.86, 6.242, 10.565], [5.602, 4.932, 6.045], [1.937, 6.441, 5.803], [1.367, 7.486, 9.864], [5.473, 0.71, 6.694], [6.956, 3.146, 14.735], [7.048, 4.171, 8.098], [7.438, 7.124, 12.22], [9.766, 10.467, 7.809], [8.526, 9.459, 12.25], [5.513, 7.633, 9.951], [3.246, 0.808, 10.604], [3.7, 1.869, 9.454], [5.243, 2.388, 9.261], [8.473, 1.594, 12.423], [3.003, 5.303, 5.265], [2.064, 6.485, 7.429], [9.275, 0.344, 11.766], [7.655, 7.363, 14.935], [1.114, 4.692, 8.906], [7.095, 3.688, 13.145], [3.913, 1.186, 6.538], [0.546, 5.709, 13.898], [6.327, 3.603, 9.453], [4.655, 6.156, 12.153], [5.77, 4.932, 10.172], [9.46, 9.825, 6.319], [8.143, 2.116, 15.071], [7.665, 1.368, 8.151], [1.809, 9.397, 6.061], [8.125, 8.009, 9.84], [6.841, 5.403, 7.043], [6.835, 9.361, 8.07], [10.221, 4.401, 13.448], [1.15, 7.538, 11.499], [6.793, 7.977, 8.925], [0.389, 10.054, 5.536], [3.007, 0.001, 5.828], [6.161, 7.553, 15.618], [3.948, 2.685, 5.819], [2.684, 4.716, 8.973], [1.074, 7.456, 8.264], [0.328, 6.162, 5.498], [9.141, 1.09, 8.826], [9.542, 6.713, 6.376], [4.959, 6.39, 15.387], [3.537, 4.511, 7.592], [2.886, 3.233, 9.763], [6.482, 6.63, 17.145], [10.047, 7.551, 11.571], [3.166, 1.264, 7.983], [1.465, 8.93, 7.624], [5.444, 2.393, 14.688], [5.775, 1.7, 12.196], [2.218, 7.992, 5.299], [0.338, 0.611, 12.123], [9.171, 7.594, 15.512], [8.254, 5.712, 6.263], [3.418, 5.84, 9.89], [6.946, 0.243, 7.2], [4.581, 1.914, 13.333], [9.816, 8.829, 22.297], [2.812, 2.332, 20.728], [8.061, 4.736, 22.724], [8.065, 0.922, 21.209], [9.811, 2.334, 20.726], [4.563, 0.922, 21.212], [4.593, 5.487, 17.202], [8.058, 1.043, 19.056], [2.813, 7.579, 20.712], [1.064, 9.974, 22.729], [8.076, 8.94, 18.695], [8.067, 9.978, 22.73], [9.815, 5.052, 20.909], [6.315, 8.83, 22.301], [6.313, 10.306, 20.92], [1.066, 6.167, 21.192], [1.503, 6.286, 12.595], [1.068, 3.785, 19.05], [4.561, 9.977, 22.735], [1.989, 8.844, 12.032], [9.819, 7.58, 20.709], [2.815, 3.585, 22.31], [6.314, 3.588, 22.305], [8.062, 2.292, 22.681], [2.687, 2.396, 18.594], [9.813, 3.586, 22.308], [9.816, 10.306, 20.914], [7.142, 4.437, 15.647], [2.298, 0.286, 12.277], [7.927, 5.008, 17.467], [4.566, 2.29, 22.685], [5.915, 4.101, 17.886], [6.189, 7.956, 18.672], [1.064, 0.921, 21.208], [9.994, 2.564, 18.536], [0.924, 6.456, 18.907], [1.064, 7.531, 22.668], [9.759, 7.714, 18.636], [1.065, 4.73, 22.726], [1.316, 4.927, 17.322], [1.135, 2.609, 16.893], [4.47, 8.981, 18.388], [6.314, 5.053, 20.904], [8.067, 7.537, 22.663], [6.31, 2.332, 20.725], [2.816, 5.05, 20.912], [2.616, 8.031, 18.354], [8.065, 6.17, 21.19], [2.747, 6.49, 17.143], [4.566, 4.734, 22.726], [8.11, 6.346, 19.102], [2.814, 8.828, 22.3], [1.086, 1.115, 19.023], [8.061, 10.393, 17.277], [1.06, 2.287, 22.682], [4.665, 6.455, 19.01], [0.778, 9.026, 18.288], [3.207, 4.044, 17.505], [6.316, 7.583, 20.711], [1.022, 0.74, 14.923], [8.164, 3.517, 18.784], [2.581, 9.143, 16.544], [9.71, 1.05, 17.066], [9.311, 9.103, 16.094], [4.568, 7.536, 22.663], [5.414, 8.615, 14.537], [6.395, 2.317, 18.652], [2.814, 10.304, 20.916], [9.766, 4.132, 16.991], [4.55, 1.605, 19.134], [4.565, 6.169, 21.191], [1.203, 0.222, 16.852], [4.544, 10.25, 16.078], [9.902, 4.25, 9.168], [3.889, 0.436, 13.685], [3.229, 4.61, 12.252], [6.947, 8.562, 13.34], [3.322, 2.75, 12.834], [3.059, 1.053, 17.092], [1.218, 2.749, 8.75], [6.453, 8.937, 16.697], [10.36, 2.659, 14.948], [6.373, 1.015, 17.064], [6.57, 5.625, 12.701], [9.371, 6.665, 16.869], [1.33, 5.104, 15.219], [4.282, 7.132, 13.71]]}, "structure_after_r2SCAN": {"cell_angstrom": [10.5, 10.5, 28.0], "elements": "O O Si O Si O Si O O O O Si O Si O O Si O O O O O O Si O O O O Si O O O Si Si Si O O Si O O Si O Si O O Si Si O O Si O Si Si O Si Si O O O O O O O O O O O Si O O Si Si Hf O O Hf O Hf Hf O O O O O O Hf O Hf O O O O O Hf Hf O Hf Hf O O Hf Hf O O Hf Hf Hf O O Hf O Hf O O O O O O Hf Hf O O O Hf O Hf O O O O O O O O O O O O Hf O O O Hf Hf Th Li O Li Li O O Li O Th O Li O O Li", "tags": "111000110001001010101111110011110111101001001100010100001011100110110101222222112212222211212222122111211211212111222212121211211121111121121121111111111111111", "positions_angstrom": [[8.925, 0.237, 10.162], [7.473, 3.026, 10.407], [8.575, 7.874, 11.341], [10.055, 2.446, 9.061], [4.059, 4.326, 6.111], [10.076, 6.903, 7.903], [7.162, 2.507, 11.891], [10.456, 7.184, 14.164], [9.13, 8.247, 6.024], [6.52, 6.773, 7.866], [8.006, 0.011, 5.956], [4.884, 6.258, 10.523], [5.602, 4.932, 6.045], [1.937, 6.441, 5.803], [1.47, 7.567, 9.825], [5.473, 0.71, 6.694], [7.119, 3.253, 14.551], [7.048, 4.171, 8.098], [7.481, 7.049, 12.087], [9.766, 10.467, 7.809], [8.619, 9.348, 12.188], [5.52, 7.667, 9.937], [3.166, 0.907, 10.714], [3.65, 1.876, 9.486], [5.198, 2.411, 9.256], [8.277, 1.449, 12.371], [3.003, 5.303, 5.265], [2.064, 6.485, 7.429], [9.216, 0.303, 11.716], [7.878, 7.503, 14.657], [1.097, 4.747, 8.93], [7.215, 3.744, 12.963], [3.913, 1.186, 6.538], [0.672, 5.786, 13.673], [6.305, 3.602, 9.421], [4.685, 6.245, 12.106], [5.804, 4.935, 10.193], [9.46, 9.825, 6.319], [8.351, 2.278, 14.915], [7.665, 1.368, 8.151], [1.809, 9.397, 6.061], [8.173, 7.984, 9.763], [6.841, 5.403, 7.043], [6.835, 9.361, 8.07], [10.245, 4.541, 13.24], [1.207, 7.563, 11.422], [6.793, 7.977, 8.925], [0.389, 10.054, 5.536], [3.007, 0.001, 5.828], [6.384, 7.698, 15.324], [3.948, 2.685, 5.819], [2.671, 4.731, 8.965], [1.074, 7.456, 8.264], [0.328, 6.162, 5.498], [9.141, 1.09, 8.826], [9.542, 6.713, 6.376], [5.178, 6.54, 15.09], [3.537, 4.511, 7.592], [2.838, 3.25, 9.73], [6.695, 6.769, 16.836], [10.107, 7.415, 11.454], [3.166, 1.264, 7.983], [1.465, 8.93, 7.624], [5.613, 2.491, 14.555], [5.658, 1.919, 12.018], [2.218, 7.992, 5.299], [0.242, 0.698, 12.074], [9.38, 7.726, 15.229], [8.254, 5.712, 6.263], [3.45, 5.85, 9.853], [6.946, 0.243, 7.2], [4.581, 2.154, 13.245], [10.03, 8.994, 21.955], [3.027, 2.496, 20.386], [8.276, 4.9, 22.382], [8.279, 1.086, 20.867], [10.025, 2.499, 20.383], [4.778, 1.086, 20.87], [4.806, 5.61, 16.879], [8.314, 1.204, 18.708], [3.027, 7.744, 20.37], [1.278, 10.138, 22.387], [8.316, 9.101, 18.38], [8.282, 10.143, 22.388], [10.029, 5.217, 20.567], [6.529, 8.995, 21.959], [6.527, 10.471, 20.578], [1.28, 6.332, 20.85], [1.661, 6.286, 12.416], [1.264, 3.9, 18.694], [4.775, 10.142, 22.392], [1.923, 8.884, 12.081], [10.034, 7.745, 20.367], [3.029, 3.75, 21.968], [6.528, 3.753, 21.963], [8.276, 2.457, 22.339], [2.897, 2.518, 18.248], [10.027, 3.751, 21.965], [10.03, 10.471, 20.571], [7.287, 4.597, 15.393], [2.173, 0.307, 12.425], [8.148, 5.146, 17.171], [4.78, 2.455, 22.343], [6.112, 4.248, 17.617], [6.43, 8.101, 18.342], [1.278, 1.085, 20.865], [10.192, 2.67, 18.2], [1.14, 6.598, 18.588], [1.278, 7.696, 22.326], [9.987, 7.885, 18.305], [1.279, 4.894, 22.383], [1.522, 5.078, 17.035], [1.357, 2.678, 16.53], [4.703, 9.116, 18.047], [6.528, 5.218, 20.562], [8.281, 7.702, 22.321], [6.524, 2.497, 20.383], [3.03, 5.215, 20.569], [2.866, 8.158, 18.007], [8.279, 6.335, 20.848], [2.953, 6.616, 16.794], [4.78, 4.899, 22.384], [8.31, 6.516, 18.774], [3.028, 8.993, 21.958], [1.291, 1.253, 18.697], [8.292, 10.545, 16.951], [1.274, 2.452, 22.34], [4.859, 6.61, 18.668], [1.024, 9.162, 17.958], [3.402, 4.178, 17.184], [6.53, 7.748, 20.369], [1.346, 0.751, 14.49], [8.372, 3.661, 18.477], [2.821, 9.254, 16.192], [9.965, 1.151, 16.705], [9.567, 9.227, 15.81], [4.782, 7.701, 22.321], [5.612, 8.772, 14.264], [6.607, 2.465, 18.324], [3.028, 10.469, 20.574], [9.97, 4.237, 16.675], [4.768, 1.739, 18.794], [4.779, 6.334, 20.848], [1.434, 0.3, 16.495], [4.789, 10.42, 15.783], [9.914, 4.232, 9.312], [3.961, 0.652, 13.585], [3.26, 4.883, 12.278], [6.991, 8.622, 13.016], [3.384, 3.143, 12.978], [3.252, 1.148, 16.79], [1.193, 2.798, 8.654], [6.704, 9.078, 16.388], [10.568, 2.807, 14.67], [6.605, 1.144, 16.763], [6.546, 5.616, 12.604], [9.589, 6.785, 16.575], [1.468, 5.125, 14.944], [4.391, 7.355, 13.539]]}, "run_times": ["melt and quench of 2 cells with the learned potential PET-MAD, 64 runs (159 atoms): 2,558 to 6,768 s each on 4 vCPUs (AMD EPYC, Intel Xeon).", "r²SCAN relaxation, 128 runs (159 atoms): 116 to 1,027 s each on 16 vCPUs (AMD EPYC, Intel Xeon).", "HSE06 single point, 4 runs (159 atoms): 545 to 753 s each on 16 vCPUs (Intel Xeon)."]}